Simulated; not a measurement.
{"formula": "CaCoIrGe2", "space_group": "I-4m2", "property": "magnetic ground state among collinear orders", "method": {"name": "r²SCAN", "program": "dft", "known_error": "On metals of V to Ni other than oxides and halides in our tests, it told rightly whether a magnet has a net moment or is an antiferromagnet in 82 of 96, made strong magnets' net moments 14% too large on average, and gave moments to 13 of 22 that have no magnetic order. Its competing phases and elements may have used one too. Put on one zero, their energies agreed within 0.13 meV per atom in nine of ten, but about one magnetic run in fifty ended in another state."}, "notes": ["The moments are spins alone, and a site's is that within a sphere whose radius is about 0.4 of its atom's shortest bond.", "The values with spin–orbit coupling rest on a further run, with no atom moved and the spins started along c. All the others leave it out.", "r²SCAN puts the magnetic metals Cr, Fe and Co too low in energy beside many of their compounds, so one that has been made can seem unstable, most of all where that element is among its competing phases.", "Plain r²SCAN's moments in the antiferromagnetic metals that we tested were about right where the measured ones are large, but 1 to 2 μB too high where those are about 2 μB or less. Plain r²SCAN also gives moments, small or large, to many metals that have no magnetic order."], "caution": "Some of these results are doubtful; see the notes after them.", "values": {"magnetic_order": "antiferromagnetic", "kind_of_order_is_decided_in_this_method": false, "net_moment_μB_per_formula_unit": 0.0, "site_moments_μB": {"Co": [0.49, -0.49]}, "with_spin_orbit": {"sizes_of_spin_moments_μB": {"Co": 0.35}}, "without_it_on_the_same_k_points": {"sizes_of_spin_moments_μB": {"Co": 0.43}}, "list_of_orders": [{"order": "the ground state's order (spins opposed in half of the Co–Co pairs at 4.05 Å)", "energy_meV_per_magnetic_atom": -1.6}, {"order": "no moments", "energy_meV_per_magnetic_atom": 0}]}, "structure": {"cell": {"a": 4.051, "c": 10.396}, "sites": [["Ca", "2a", 0, 0, 0], ["Co", "2c", 0, 0.5, 0.25], ["Ir", "2d", 0, 0.5, 0.75], ["Ge", "4e", 0, 0, 0.373]], "relaxed_in": "r²SCAN", "starting_structure": "a calculated one from the Open Quantum Materials Database"}, "ground_state": {"method": "r²SCAN", "program": "dft", "energy_above_hull_meV_per_atom": 7}, "notes_on_the_results": {"notes": ["By their coarse meshes of k-points, the list's energies can be several meV off.", "The magnetic order is undecided, since the lowest states are too close to rank with confidence. The values are for one of them. Spins are opposed in half of the Co–Co pairs at 4.05 Å and in all at 5.73 Å. The spins form alternating (101) layers, 3.8 Å apart. Only some starts reach its moments, and DFT often gives such a metal moments that the real one lacks, so this one's may not be real.", "This is the lowest state found from seven collinear starts. The list's distances and energies, per Co, are from rougher runs with fewer k-points, on the structure relaxed from parallel spins. With the two compared states relaxed and with the full k-points, this state lies 1.2 meV per Co below the state without moments."]}}